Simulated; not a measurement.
{"defect": "interstitial C", "place": "3.5 Å into the amorphous InGaZn₄O₇ from interface 2, amorphous InGaZn₄O₇ over amorphous Al₂O₃", "stack": "amorphous Al₂O₃ on amorphous InGaZn₄O₇", "series": ["interstitial C in a stack of amorphous Al₂O₃ on amorphous InGaZn₄O₇, by its depth at interface 2, amorphous InGaZn₄O₇ over amorphous Al₂O₃"], "model": "The clean cell has 273 atoms and is 11.0 × 11.0 Å in the plane. It repeats 14 Å of amorphous InGaZn₄O₇ and 11 Å of amorphous Al₂O₃, with no vacuum. The periodic stack has 14 Å of amorphous InGaZn₄O₇ and 11 Å of amorphous Al₂O₃, with two abrupt interfaces and no hydrogen. Both glasses were melted and quenched together, with walls to keep their cations from mixing, on the learned potential NEP89, and then annealed on the learned potential PET-MAD, while a restraint kept the layers from polarising along the normal. This one was chosen from 10 that r²SCAN relaxed, by their energies, gaps, built-in fields and odd coordinations. r²SCAN aged it by keeping whichever of 490 local disturbances lowered it, and relaxed its atoms and its period at a fixed area. The disorder of so small a cell leaves a built-in field of about 0.6 V/nm in the amorphous Al₂O₃, in r²SCAN. It is one model of many possible local structures.", "method": "Plane-wave PAW DFT in our DFT code, with waves that fade out about a cutoff of 510 eV and end at 561, the one k-point (¼, ¼, ¼) and 0.01 eV of Gaussian smearing. The meta-GGA r²SCAN and the screened hybrid HSE06 each relaxed all the atoms, at a fixed lattice. The learned potential PET-MAD, which knows no charge, relaxed 76 starts near this site and proposed 28 forms. Rough neutral single points, and then the relaxed states' orbitals, suggested which charges could be stable with the Fermi level between about -0.3 and 2.7 eV on HSE06's scale below. No charge past ±4 was tried, nor past ±2 in a cell that differs from the clean one only by an O atom or an added H. r²SCAN relaxed the likeliest forms, and some that were built by rule, with the charge +4, +3, +2, +1 or 0. In each charge that it held, it also relaxed any new form among the lowest two that another learned potential found from those forms and 32 or more distortions. That search had two rounds, whose starts and forms are counted together, repeats included. The second had more and other distortions, and handed up to twice as many forms to r²SCAN. In the end, in the model of the images, one Gaussian and its dipole were replaced, unless that gave a lower energy, by three Gaussian charges of either sign, at the defect's centre and 4 Å above and below it, which add up to its own and are fitted to the far atoms' potential. The forms were then ranked again. HSE06 relaxed the lowest of them and further starts, with the charge +4, +3 or +2. Each charge's lowest state was then solved again, in every functional, with a free spin and a search for lower electronic states. A charge counts only if it stays at the defect. Its periodic images are removed by this study's own solution of Komsa and Pasquarello's model, with a Gaussian charge and a fitted dipole between layers of calculated permittivity, lined up at the far atoms. As a check, HSE06 relaxed each state again in a cell of twice the area, without that search. A layer's band edges are calculated apart, in the same functional on a k-mesh, and lined up by the potential at its inner atoms. They are the bulk material's, and lack a thin layer's confinement, though a monolayer's are those of the lone sheet. A crystal's have r²SCAN's shift from spin–orbit coupling, which nothing else has, and a glass's lie in the tails of its bands. No energy has vibrations or temperature.", "known_errors": "Against 10 measured levels of dangling bonds at Si and SiC under SiO₂, HSE06 was 0.58 eV off on average (28% of the gap). That failed our check, as it did no better between like cases than predicting no change. On Si its +1/0 levels were on average 0.31 eV too low (28%), and its 0/−1 levels 0.13 eV too high (12%). On SiC those of a C adatom over a second-layer C, which may not be the measured centre, were 2.01 eV too high (62%). Against 46 measured levels of main-group defects in bulk crystals, placed in the middle of such stacks' channels, HSE06 gave a value for 43, and was 0.13 eV off on average (7% of the gap). That missed our marks, but beat predicting no change between like cases. Against 24 measured levels of transition metals placed likewise, HSE06 was 0.18 eV off on average (13% of the gap). That passed our check. Against 9 measured levels in insulators, which are less surely assigned, HSE06 gave a value for 7, and was 0.54 eV off on average (8% of the insulator's calculated gap), mostly too low. That missed our marks, but beat predicting no change between like cases. Against 36 measured valence offsets at insulators, HSE06 was 0.73 eV off on average (36% of their size), mostly too low. That missed our marks, but beat predicting no change between like cases. HSE06's isotropic hyperfine couplings were a median of 22% from 9 measured ones. That missed our marks, but beat predicting no change between like cases. A 4×4 k-mesh moved r²SCAN's formation energies of seven defects by up to 0.03 eV (about 1%) in a stack on Si that is 12 Å wide, and a Si vacancy's by 0.18 eV (about 5%) in one of 11 Å. The search for forms had one round unless the method says two, and it can miss a lower one, above all in a glass. After one round, a harder search put some charge over 0.1 eV lower in r²SCAN in 18 of 70 random defects, by 0.55 eV on average (19% of those formation energies) and up to 1.3. After two, a third round did so in 8 of 50 others, by 0.47 eV on average (23% of those formation energies) and up to 1.0. A state with fewer than two unpaired electrons had our DFT code's light search for lower electronic states, and its standard one lowered none of 180 such states. In 139 defects, VASP's r²SCAN levels on the same structures differed by 0.02 eV on average (0.8% of the first layer's HSE06 gap).", "notes": ["In charge +3 and +2 the atoms ended in different forms in HSE06 and r²SCAN, so part of their difference is one of structure.", "In HSE06's charge +4, +3 and +2 the stack has rebonded well beyond the defect, and an atom over 5 Å away has moved by over 1 Å. Its energy and levels include that rearrangement.", "A level within about 1 eV of an edge of amorphous InGaZn₄O₇ may be that of a carrier which the glass traps by itself, beside the defect.", "At a level outside the gap of amorphous InGaZn₄O₇, one of the two charges would in time give its carrier to those bands. It stays at the defect here, since this thin cell's gap is wider or its own atoms hold it."], "conventions": "Edges, levels and orbitals count from each functional's own valence edge of amorphous InGaZn₄O₇, where that layer comes nearest to the defect. A formation energy has the Fermi level there, and exchanges atoms with graphite. A solid element has its r²SCAN structure, a dense k-mesh, and no spin unless it's Cr, Mn, Fe, Co or Ni. Atoms keep their numbers in the clean stack. The near atoms' places count from the defect's centre, with z across the layers. Each is at its periodic image nearest that, so a bond may cross the cell's edge. An IAO charge is an atom's charge in our DFT code's intrinsic atomic orbitals. A distortion includes any shift of whole layers against each other, which so small a cell can exaggerate.", "band_edges_eV": {"HSE06": {"amorphous InGaZn₄O₇": {"valence": 0.0, "conduction": 2.47}, "amorphous Al₂O₃": {"valence": -0.2, "conduction": 5.24}}, "HISS": {"amorphous InGaZn₄O₇": {"valence": 0.0, "conduction": 3.4}, "amorphous Al₂O₃": {"valence": -0.3, "conduction": 6.21}}, "TASK": {"amorphous InGaZn₄O₇": {"valence": 0.0, "conduction": 2.25}, "amorphous Al₂O₃": {"valence": -0.38, "conduction": 5.73}}, "r²SCAN": {"amorphous InGaZn₄O₇": {"valence": 0.0, "conduction": 1.32}, "amorphous Al₂O₃": {"valence": -0.23, "conduction": 4.14}}}, "lowest held charges as the Fermi level rises through the gap of amorphous InGaZn₄O₇": {"HSE06": ["+4", "+2"], "HISS": ["+4", "+2"], "TASK": ["+4", "+2"], "r²SCAN": ["+4", "+2"]}, "charge_transition_levels": [{"charges": "+4/+3", "eV": {"HSE06": 2.73, "HISS": 3.29, "TASK": 2.04, "r²SCAN": 1.67}, "against amorphous InGaZn₄O₇": {"over the conduction edge": ["HSE06", "r²SCAN"], "in the gap": ["HISS", "TASK"]}, "in_HSE06": {"both_charges_can_be_the_lowest": false, "mass_weighted_distortion_angstrom_root_u": 10.4, "note": "The two charges differ in their bonds, so the distortion and any relaxation energy include that rebonding, which may have a barrier.", "from the edges of amorphous InGaZn₄O₇, eV": {"over_valence": 2.73, "under_conduction": -0.25}, "from the edges of amorphous Al₂O₃, eV": {"over_valence": 2.93, "under_conduction": 2.51}, "at the fixed atoms of charge +3": {"vertical_level_eV": -0.22, "relaxation_energy_eV": 2.95}, "eV in a cell of twice the area": 2.68}}, {"charges": "+4/+2", "eV": {"HSE06": 1.59, "HISS": 2.06, "TASK": 0.79, "r²SCAN": 0.66}, "against amorphous InGaZn₄O₇": {"in the gap": ["HSE06", "HISS", "TASK", "r²SCAN"]}, "in_HSE06": {"both_charges_can_be_the_lowest": true, "mass_weighted_distortion_angstrom_root_u": 15.6, "note": "The two charges differ in their bonds, so the distortion and any relaxation energy include that rebonding, which may have a barrier.", "from the edges of amorphous InGaZn₄O₇, eV": {"over_valence": 1.59, "under_conduction": 0.88}, "from the edges of amorphous Al₂O₃, eV": {"over_valence": 1.79, "under_conduction": 3.64}, "eV in a cell of twice the area": 1.58}}, {"charges": "+3/+2", "eV": {"HSE06": 0.46, "HISS": 0.84, "TASK": -0.47, "r²SCAN": -0.35}, "against amorphous InGaZn₄O₇": {"in the gap": ["HSE06", "HISS"], "under the valence edge": ["TASK", "r²SCAN"]}, "in_HSE06": {"both_charges_can_be_the_lowest": false, "mass_weighted_distortion_angstrom_root_u": 9.2, "note": "The two charges differ in their bonds, so the distortion and any relaxation energy include that rebonding, which may have a barrier.", "from the edges of amorphous InGaZn₄O₇, eV": {"over_valence": 0.46, "under_conduction": 2.01}, "from the edges of amorphous Al₂O₃, eV": {"over_valence": 0.66, "under_conduction": 4.78}, "eV in a cell of twice the area": 0.48}}], "U = E(q+1) + E(q−1) − 2E(q), in eV, by q": {"+3": {"HSE06": -2.26, "HISS": -2.44, "TASK": -2.51, "r²SCAN": -2.02}}, "charge_states": [{"charge": "+4", "formation_energy_eV": {"HSE06": -5.79, "HISS": -8.03, "r²SCAN": -1.86}, "in_HSE06": {"net_spin_moment_mu_B": 0, "atoms": [{"atom": "C274", "bonds_angstrom": {"O139": 1.256, "O108": 1.273, "O200": 1.304}, "bond_angles_degrees": [116.5, 119.7, 123.8], "iao_charge": 0.7}, {"atom": "Ga11", "bonds_angstrom": {"O85": 1.822, "O90": 1.849, "O131": 1.926, "O103": 1.95}, "bond_angles_degrees": [87.4, 97.8, 105.6, 115.8, 119.1, 130.8], "iao_charge": 0.97, "iao_charge_in_the_clean_stack": 1.01}, {"atom": "O108", "bonds_angstrom": {"C274": 1.273, "In18": 2.361, "In21": 2.482}, "bond_angles_degrees": [91.0, 97.5, 170.8], "iao_charge": -0.55, "iao_charge_in_the_clean_stack": -0.92}, {"atom": "O200", "bonds_angstrom": {"C274": 1.304, "Ga6": 1.986, "In12": 2.266}, "bond_angles_degrees": [102.2, 122.0, 127.8], "iao_charge": -0.52, "iao_charge_in_the_clean_stack": -0.83}, {"atom": "In16", "bonds_angstrom": {"O86": 2.034, "O83": 2.046, "O99": 2.143, "O97": 2.239, "O71": 2.395}, "iao_charge": 1.17, "iao_charge_in_the_clean_stack": 1.14}, {"atom": "O271", "bonds_angstrom": {"Zn32": 2.055, "In21": 2.097, "In13": 2.115}, "bond_angles_degrees": [100.3, 107.3, 139.3], "iao_charge": -0.96, "iao_charge_in_the_clean_stack": -0.96}, {"atom": "In19", "bonds_angstrom": {"O69": 2.119, "O97": 2.126, "O113": 2.211, "O212": 2.234, "O120": 2.281}, "iao_charge": 1.18, "iao_charge_in_the_clean_stack": 1.16}, {"atom": "In20", "bonds_angstrom": {"O135": 2.107, "O109": 2.144, "O226": 2.201, "O240": 2.257, "O120": 2.257, "O113": 2.427}, "iao_charge": 1.26, "iao_charge_in_the_clean_stack": 1.25}], "new_bonds_angstrom": {"Ga11–O103": 1.95, "In12–O90": 2.12, "In20–O113": 2.43, "In21–O271": 2.1, "Zn39–O107": 2.18, "Zn54–O111": 2.22, "Zn64–O259": 2.21, "O108–C274": 1.27, "O139–C274": 1.26, "O200–C274": 1.3}, "broken_bonds_angstrom": {"Ga11–O108": 3.26, "Ga11–O200": 3.0, "In16–O271": 3.79, "In19–O271": 2.51, "In20–O139": 3.31, "In21–O67": 3.28, "In21–O139": 2.74, "Zn39–O89": 2.95, "Zn47–O108": 3.03, "Zn54–O85": 2.82, "Zn55–O90": 2.73, "Zn64–O90": 3.3, "Zn64–O103": 2.39}, "largest_move_of_a_host_atom_angstrom": {"within 5 Å": 1.39, "beyond": 1.25}, "included_correction_for_periodic_images_eV": 1.35, "near_atoms_angstrom": {"O139": [-1.02, 1.01, -0.12], "O108": [0.38, 0.3, 1.4], "C274": [-0.36, 1.22, 0.93], "In21": [-0.96, -1.63, 0.6], "O67": [1.58, -1.31, -1.45], "O120": [-1.57, -1.73, -1.43], "O200": [-0.36, 2.35, 1.58], "O224": [0.8, -2.52, 1.29], "Zn47": [1.67, 2.48, -0.27], "O131": [-1.88, -0.85, 2.43], "Zn50": [3.08, -0.2, -0.92], "In18": [2.02, -1.16, 2.28], "In17": [-1.66, 2.64, -1.5], "Zn25": [1.87, -2.93, -0.45], "In20": [-1.99, -0.2, -3.04], "O75": [0.23, 3.61, -0.79], "O99": [3.55, -0.36, 1.04], "O240": [-0.9, 1.76, -3.28], "In12": [1.17, 1.98, 3.2], "O85": [-3.15, 1.37, 2.0], "O271": [-2.48, -3.05, 0.89], "O226": [-3.31, 1.26, -2.05], "O109": [-0.28, -1.13, -3.93], "Ga11": [-2.15, 0.79, 3.41], "Ga6": [-0.69, 4.17, 0.85], "O90": [-0.64, 1.51, 4.2], "O97": [-4.53, -1.2, -0.1], "In19": [-3.64, -2.69, -1.31], "O83": [3.66, -3.29, 0.25], "In13": [-2.89, -2.76, 2.94], "O71": [3.51, -2.33, 3.2], "O69": [-2.5, -4.48, -1.44], "O113": [-3.71, -1.88, -3.37], "In16": [4.89, -2.02, 1.27], "O86": [-4.7, -1.49, 2.64], "O135": [-2.84, -0.02, -4.96], "Zn32": [-2.87, -5.02, 0.46], "O103": [-3.54, 0.86, 4.77], "O212": [-5.39, -3.97, -1.85]}}, "change of HSE06's formation energy in a cell of twice the area, eV": -0.09, "higher_forms_without_the_electronic_search": {"r²SCAN": [{"eV_higher": 0.92, "net_spin_moment_mu_B": 0, "new_bonds_angstrom": {"In12–O90": 2.21, "In20–O254": 2.25, "In21–O271": 2.19, "Zn26–O68": 2.16, "Zn43–O223": 2.11, "Zn43–O235": 2.18, "O120–C274": 1.29, "O139–C274": 1.27, "O226–C274": 1.3}, "broken_bonds_angstrom": {"Ga11–O108": 2.71, "In12–O108": 3.03, "In16–O271": 3.95, "In17–O226": 2.87, "In20–O120": 2.93, "In20–O139": 3.53, "In21–O67": 2.99, "In21–O139": 2.85, "Zn26–O226": 3.29, "Zn33–O72": 3.67, "Zn43–O89": 3.51, "Zn43–O117": 3.0, "Zn44–O120": 3.6, "Zn59–O226": 2.34, "Zn64–O90": 2.62, "Al176–O229": 2.41}}, {"eV_higher": 1.04, "net_spin_moment_mu_B": 0, "new_bonds_angstrom": {"In12–O90": 2.22, "In20–O254": 2.27, "In21–O271": 2.15, "Zn26–O68": 2.16, "Zn43–O223": 2.11, "Zn43–O235": 2.21, "O120–C274": 1.29, "O139–C274": 1.28, "O226–C274": 1.3}, "broken_bonds_angstrom": {"Ga11–O108": 2.83, "In12–O108": 2.94, "In16–O271": 3.97, "In20–O139": 3.5, "In20–O226": 2.86, "In21–O67": 2.88, "In21–O120": 2.91, "Zn26–O226": 2.92, "Zn33–O72": 3.69, "Zn43–O89": 3.5, "Zn43–O117": 3.02, "Zn44–O120": 3.76, "Zn64–O90": 2.56}}, {"eV_higher": 1.47, "net_spin_moment_mu_B": 0, "new_bonds_angstrom": {"In20–O254": 2.2, "Zn26–O68": 2.14, "Zn43–O223": 2.09, "Zn43–O235": 2.24, "O120–C274": 1.3, "O139–C274": 1.29, "O226–C274": 1.28}, "broken_bonds_angstrom": {"In17–O226": 2.79, "In20–O120": 3.29, "In20–O139": 3.34, "Zn26–O226": 3.53, "Zn43–O89": 3.53, "Zn43–O117": 3.06, "Zn44–O120": 3.27, "Zn59–O226": 2.6, "Al176–O229": 2.44}}]}}, {"charge": "+3", "formation_energy_eV": {"HSE06": -3.06, "HISS": -4.74, "r²SCAN": -0.19}, "in_HSE06": {"net_spin_moment_mu_B": 1, "atoms": [{"atom": "C274", "bonds_angstrom": {"O139": 1.312, "O108": 1.324, "O200": 1.437, "Zn47": 2.149}, "bond_angles_degrees": [97.0, 104.5, 110.9, 113.1, 114.7, 114.9], "iao_charge": 0.35}, {"atom": "Ga11", "bonds_angstrom": {"O85": 1.812, "O90": 1.822, "O131": 1.858, "O200": 2.062}, "bond_angles_degrees": [85.9, 91.4, 100.8, 111.9, 125.0, 137.7], "iao_charge": 1.01, "iao_charge_in_the_clean_stack": 1.01}, {"atom": "O108", "bonds_angstrom": {"C274": 1.324, "In18": 2.212, "In21": 2.317}, "bond_angles_degrees": [97.5, 101.0, 161.0], "iao_charge": -0.58, "iao_charge_in_the_clean_stack": -0.92}, {"atom": "In12", "bonds_angstrom": {"O253": 2.013, "O105": 2.086, "O90": 2.143, "O79": 2.152, "O200": 2.366}, "iao_charge": 1.14, "iao_charge_in_the_clean_stack": 1.08}, {"atom": "In16", "bonds_angstrom": {"O86": 2.034, "O83": 2.046, "O99": 2.132, "O97": 2.25, "O71": 2.388}, "iao_charge": 1.17, "iao_charge_in_the_clean_stack": 1.14}, {"atom": "O271", "bonds_angstrom": {"Zn32": 2.057, "In13": 2.108, "In21": 2.135, "In19": 2.473}, "bond_angles_degrees": [82.9, 96.5, 102.1, 106.4, 136.2, 138.8], "iao_charge": -0.96, "iao_charge_in_the_clean_stack": -0.96}, {"atom": "In20", "bonds_angstrom": {"O135": 2.112, "O109": 2.142, "O226": 2.195, "O120": 2.239, "O240": 2.265, "O113": 2.435}, "iao_charge": 1.26, "iao_charge_in_the_clean_stack": 1.25}, {"atom": "O139", "bonds_angstrom": {"C274": 1.312, "In17": 2.203}, "bond_angles_degrees": [114.6], "iao_charge": -0.56, "iao_charge_in_the_clean_stack": -0.94}], "new_bonds_angstrom": {"In12–O90": 2.14, "In20–O113": 2.43, "In21–O271": 2.13, "Zn39–O107": 2.2, "Zn47–C274": 2.15, "O108–C274": 1.32, "O139–C274": 1.31, "O200–C274": 1.44}, "broken_bonds_angstrom": {"Ga11–O108": 2.86, "In12–O108": 2.91, "In16–O271": 3.83, "In20–O139": 3.19, "In21–O67": 3.14, "In21–O139": 2.57, "Zn39–O89": 2.92, "Zn47–O108": 2.79, "Zn55–O90": 2.62, "Zn64–O90": 3.04}, "largest_move_of_a_host_atom_angstrom": {"within 5 Å": 1.42, "beyond": 1.29}, "hirshfeld_spins": {"C274": 0.33, "Zn47": 0.14, "O139": 0.14, "O108": 0.13}, "hyperfine_couplings_MHz": [{"atom": "C274", "isotope": "C-13", "isotropic": 252.4, "principal_values": [206.6, 208.3, 342.2]}, {"atom": "Zn47", "isotope": "Zn-67", "isotropic": 115.1, "principal_values": [99.5, 102.4, 143.5]}, {"atom": "O108", "isotope": "O-17", "isotropic": -43.7, "principal_values": [-87.3, -22.3, -21.4]}, {"atom": "O139", "isotope": "O-17", "isotropic": -29.7, "principal_values": [-76.7, -6.9, -5.5]}], "localised_orbitals": [{"eV": 0.36, "spin": "up", "filling": 1.0, "share_on_the_near_atoms": 0.91, "largest_shares": {"C274": 0.29, "O139": 0.14, "O108": 0.13, "Zn47": 0.11}}], "included_correction_for_periodic_images_eV": 0.81, "near_atoms_angstrom": {"O108": [0.53, 0.11, 1.21], "C274": [-0.05, 1.16, 0.65], "O139": [-1.0, 0.88, -0.21], "In21": [-0.87, -1.59, 0.5], "O67": [1.59, -1.36, -1.44], "O200": [-0.41, 2.14, 1.65], "Zn47": [1.57, 2.27, -0.22], "O120": [-1.55, -1.79, -1.5], "O131": [-1.8, -0.74, 2.24], "O224": [0.82, -2.61, 1.29], "Zn50": [3.08, -0.23, -0.92], "In18": [2.02, -1.16, 2.24], "In17": [-1.63, 2.57, -1.47], "Ga11": [-1.63, 1.0, 2.86], "Zn25": [1.89, -2.98, -0.43], "In20": [-1.98, -0.23, -3.04], "O75": [0.22, 3.59, -0.74], "O99": [3.58, -0.37, 1.02], "O79": [2.49, 2.45, 1.5], "O240": [-0.89, 1.74, -3.28], "O271": [-2.41, -3.03, 0.87], "In12": [1.32, 2.02, 3.25], "O226": [-3.31, 1.22, -2.06], "O109": [-0.27, -1.14, -3.95], "O85": [-3.26, 1.44, 2.23], "O105": [2.09, 0.19, 3.88], "O90": [-0.52, 1.52, 4.22], "O97": [-4.48, -1.18, -0.07], "In19": [-3.6, -2.72, -1.28], "In13": [-2.84, -2.71, 2.91], "O83": [3.7, -3.29, 0.24], "O71": [3.51, -2.32, 3.18], "O113": [-3.72, -1.91, -3.37], "In16": [4.92, -2.02, 1.28], "O86": [-4.68, -1.48, 2.65], "O135": [-2.84, -0.04, -4.96], "Zn32": [-2.79, -5.02, 0.5], "O253": [2.25, 3.67, 3.95]}}, "change of HSE06's formation energy in a cell of twice the area, eV": -0.13, "higher_forms_without_the_electronic_search": {"HSE06": [{"eV_higher": 0.13, "net_spin_moment_mu_B": 1, "new_bonds_angstrom": {"In20–O113": 2.44, "In21–O271": 2.07, "Zn39–O107": 2.19, "Zn47–C274": 2.13, "O108–C274": 1.23, "O139–C274": 1.23}, "broken_bonds_angstrom": {"Ga11–O108": 3.06, "In12–O108": 3.24, "In16–O271": 3.72, "In20–O139": 2.91, "In21–O67": 3.28, "In21–O139": 2.83, "Zn39–O89": 2.93, "Zn47–O108": 2.79, "Zn64–O90": 2.73}}], "r²SCAN": [{"eV_higher": 0.07, "net_spin_moment_mu_B": 1, "new_bonds_angstrom": {"In20–O113": 2.49, "In21–O271": 2.04, "In21–C274": 2.3, "Zn39–O107": 2.23, "O108–C274": 1.24, "O139–C274": 1.23}, "broken_bonds_angstrom": {"Ga11–O108": 3.26, "In12–O108": 3.11, "In13–O131": 2.59, "In16–O271": 3.69, "In20–O139": 2.7, "In21–O67": 3.28, "In21–O108": 3.02, "In21–O139": 3.01, "Zn33–O72": 3.47, "Zn39–O89": 2.87, "Zn64–O90": 2.74}}, {"eV_higher": 0.62, "net_spin_moment_mu_B": 1, "new_bonds_angstrom": {"In20–O254": 2.23, "In21–O271": 2.13, "Zn26–O68": 2.15, "Zn43–O223": 2.1, "Zn43–O235": 2.2, "O120–C274": 1.29, "O139–C274": 1.27, "O226–C274": 1.31}, "broken_bonds_angstrom": {"In16–O271": 3.82, "In17–O226": 2.64, "In20–O120": 2.92, "In20–O139": 3.37, "In20–O226": 2.64, "In21–O67": 3.1, "In21–O108": 2.98, "In21–O139": 3.0, "Zn26–O226": 3.13, "Zn33–O72": 3.47, "Zn43–O89": 3.5, "Zn43–O117": 3.03, "Zn44–O120": 3.35, "Al173–O201": 2.51, "Al190–O238": 2.63}}, {"eV_higher": 0.85, "net_spin_moment_mu_B": 1, "new_bonds_angstrom": {"In20–O254": 2.25, "Zn26–O68": 2.14, "Zn43–O223": 2.09, "Zn43–O235": 2.26, "O120–C274": 1.28, "O139–C274": 1.28, "O226–C274": 1.3}, "broken_bonds_angstrom": {"In12–O108": 2.84, "In20–O139": 3.29, "In20–O226": 2.98, "In21–O120": 2.94, "Zn26–O226": 2.92, "Zn43–O89": 3.54, "Zn43–O117": 3.07, "Zn44–O120": 3.51, "Al173–O201": 2.39, "Al176–O229": 2.42, "Al190–O238": 2.59}}, {"eV_higher": 1.12, "net_spin_moment_mu_B": 1, "new_bonds_angstrom": {"In20–O254": 2.27, "In20–C274": 2.4, "Zn26–O68": 2.17, "Zn43–O223": 2.1, "Zn43–O235": 2.23, "O120–C274": 1.34, "O139–C274": 1.34, "O226–C274": 1.35}, "broken_bonds_angstrom": {"In16–O271": 2.96, "In20–O120": 3.08, "In20–O139": 3.02, "In20–O226": 2.74, "Zn26–O226": 3.29, "Zn43–O89": 3.52, "Zn43–O117": 3.05, "Zn44–O120": 3.39, "Al173–O201": 2.46, "Al176–O229": 2.45}}]}}, {"charge": "+2", "formation_energy_eV": {"HSE06": -2.6, "HISS": -3.9, "r²SCAN": -0.54}, "in_HSE06": {"net_spin_moment_mu_B": 0, "atoms": [{"atom": "C274", "bonds_angstrom": {"O139": 1.257, "O108": 1.282, "In21": 2.133}, "bond_angles_degrees": [116.0, 118.7, 125.2], "iao_charge": 0.31}, {"atom": "Ga11", "bonds_angstrom": {"O85": 1.834, "O90": 1.871, "O131": 1.887, "O200": 1.89}, "bond_angles_degrees": [87.7, 89.5, 107.1, 113.0, 129.2, 136.1], "iao_charge": 1.01, "iao_charge_in_the_clean_stack": 1.01}, {"atom": "O108", "bonds_angstrom": {"C274": 1.282, "Zn47": 2.078, "In18": 2.302}, "bond_angles_degrees": [102.2, 122.4, 133.4], "iao_charge": -0.59, "iao_charge_in_the_clean_stack": -0.92}, {"atom": "In12", "bonds_angstrom": {"O253": 2.005, "O200": 2.111, "O105": 2.112, "O79": 2.176, "O90": 2.283}, "iao_charge": 1.12, "iao_charge_in_the_clean_stack": 1.08}, {"atom": "In16", "bonds_angstrom": {"O86": 2.035, "O83": 2.048, "O99": 2.103, "O97": 2.247, "O71": 2.39}, "iao_charge": 1.16, "iao_charge_in_the_clean_stack": 1.14}, {"atom": "O271", "bonds_angstrom": {"In21": 2.03, "Zn32": 2.069, "In13": 2.104}, "bond_angles_degrees": [101.7, 111.4, 131.6], "iao_charge": -0.94, "iao_charge_in_the_clean_stack": -0.96}, {"atom": "In19", "bonds_angstrom": {"O69": 2.149, "O97": 2.16, "O120": 2.174, "O113": 2.198, "O212": 2.208}, "iao_charge": 1.19, "iao_charge_in_the_clean_stack": 1.16}, {"atom": "In20", "bonds_angstrom": {"O109": 2.131, "O135": 2.138, "O226": 2.191, "O120": 2.208, "O240": 2.259}, "iao_charge": 1.26, "iao_charge_in_the_clean_stack": 1.25}], "new_bonds_angstrom": {"In21–O271": 2.03, "In21–C274": 2.13, "Zn39–O107": 2.25, "O108–C274": 1.28, "O139–C274": 1.26}, "broken_bonds_angstrom": {"Ga11–O108": 3.26, "In12–O108": 3.06, "In16–O271": 3.74, "In19–O271": 2.59, "In20–O139": 2.74, "In21–O67": 3.4, "In21–O108": 2.93, "In21–O139": 3.04, "Zn39–O89": 2.82, "Zn64–O90": 2.71}, "largest_move_of_a_host_atom_angstrom": {"within 5 Å": 1.32, "beyond": 1.11}, "localised_orbitals": [{"eV": 4.69, "spin": "both", "filling": 0.0, "share_on_the_near_atoms": 0.51, "largest_shares": {"C274": 0.21, "O139": 0.07, "O108": 0.06, "In17": 0.04}}], "included_correction_for_periodic_images_eV": 0.34, "near_atoms_angstrom": {"C274": [0.0, 0.0, 0.0], "O139": [-0.37, 0.77, -0.92], "O108": [0.98, 0.35, 0.74], "In21": [-0.95, -1.84, 0.52], "Zn47": [1.53, 2.18, -0.09], "O67": [1.76, -1.43, -1.5], "O131": [-1.69, -0.71, 2.26], "O120": [-1.66, -1.88, -1.6], "O224": [0.88, -2.65, 1.33], "O200": [-0.38, 2.42, 1.98], "In18": [2.03, -1.11, 2.18], "Zn50": [3.14, -0.21, -0.93], "Ga11": [-1.48, 1.1, 2.75], "In17": [-1.53, 2.64, -1.48], "In20": [-1.89, -0.18, -2.99], "Zn25": [1.93, -3.0, -0.4], "O75": [0.26, 3.56, -0.65], "O99": [3.66, -0.36, 1.01], "O240": [-0.87, 1.8, -3.34], "O79": [2.6, 2.52, 1.51], "O226": [-3.22, 1.25, -1.99], "In12": [1.31, 2.13, 3.22], "O271": [-2.49, -3.1, 0.92], "O109": [-0.23, -1.13, -3.94], "O85": [-3.2, 1.43, 2.19], "O105": [2.08, 0.25, 3.79], "O90": [-0.51, 1.32, 4.33], "O97": [-4.44, -1.19, -0.06], "In19": [-3.65, -2.73, -1.36], "In13": [-2.83, -2.72, 2.96], "O83": [3.75, -3.31, 0.28], "O71": [3.5, -2.29, 3.16], "O69": [-2.5, -4.54, -1.43], "O113": [-3.81, -1.97, -3.42], "In16": [4.95, -1.99, 1.29], "O86": [-4.65, -1.47, 2.67], "O135": [-2.83, -0.03, -4.9], "Zn32": [-2.78, -5.09, 0.47], "O253": [2.32, 3.65, 4.04], "O212": [-5.39, -3.98, -1.87]}}, "change of HSE06's formation energy in a cell of twice the area, eV": -0.12, "higher_forms_without_the_electronic_search": {"HSE06": [{"eV_higher": 0.05, "net_spin_moment_mu_B": 0, "new_bonds_angstrom": {"In20–O113": 2.47, "In21–O271": 2.09, "Zn39–O107": 2.26, "Zn47–C274": 1.96, "O108–C274": 1.29, "O139–C274": 1.27}, "broken_bonds_angstrom": {"Ga11–O108": 2.97, "In12–O108": 3.27, "In16–O271": 3.75, "In20–O139": 2.9, "In21–O67": 3.31, "In21–O139": 2.62, "Zn39–O89": 2.79, "Zn47–O108": 2.81, "Zn64–O90": 2.65}}], "r²SCAN": [{"eV_higher": 0.05, "net_spin_moment_mu_B": 0, "new_bonds_angstrom": {"In21–O271": 2.04, "In21–C274": 2.14, "Zn39–O107": 2.29, "O108–C274": 1.29, "O139–C274": 1.26}, "broken_bonds_angstrom": {"Ga11–O108": 3.27, "In12–O108": 3.05, "In16–O271": 3.72, "In19–O271": 2.54, "In20–O139": 2.75, "In21–O67": 3.37, "In21–O108": 2.95, "In21–O139": 3.04, "Zn33–O72": 3.48, "Zn39–O89": 2.76, "Zn64–O90": 2.74}}, {"eV_higher": 0.19, "net_spin_moment_mu_B": 0, "new_bonds_angstrom": {"In20–O113": 2.45, "In21–O271": 2.09, "Zn39–O75": 2.14, "Zn47–C274": 1.94, "O108–C274": 1.3, "O139–C274": 1.28}, "broken_bonds_angstrom": {"Ga6–O75": 3.05, "Ga11–O108": 2.93, "In12–O108": 3.21, "In16–O271": 3.72, "In20–O139": 2.98, "In21–O67": 3.26, "In21–O139": 2.56, "Zn33–O72": 3.54, "Zn39–O89": 2.78, "Zn42–O110": 2.37, "Zn47–O108": 2.81, "Zn64–O90": 2.7, "Zn66–O80": 2.31}}, {"eV_higher": 0.68, "net_spin_moment_mu_B": 0, "new_bonds_angstrom": {"In21–O98": 2.17, "In21–C274": 2.19, "O120–C274": 1.3, "O139–C274": 1.26}, "broken_bonds_angstrom": {"Ga11–O108": 2.94, "In17–O139": 2.61, "In21–O67": 3.51, "In21–O120": 3.18, "In21–O139": 2.96, "Zn41–O98": 2.45, "Zn46–O98": 3.26}}, {"eV_higher": 0.81, "net_spin_moment_mu_B": 0, "new_bonds_angstrom": {"In20–C274": 2.14, "O120–C274": 1.3, "O139–C274": 1.27}, "broken_bonds_angstrom": {"Ga11–O108": 2.92, "In17–O139": 2.55, "In19–O120": 2.59, "In20–O120": 3.13, "In20–O139": 2.88, "In21–O67": 2.92, "Zn44–O120": 2.36}}, {"eV_higher": 1.2, "net_spin_moment_mu_B": 0, "new_bonds_angstrom": {"In19–C274": 2.17, "In20–O113": 2.4, "Zn30–O271": 2.16, "O120–C274": 1.29, "O131–C274": 1.28}, "broken_bonds_angstrom": {"Ga11–O131": 3.43, "In13–O131": 2.75, "In19–O120": 3.04, "In20–O120": 2.95, "In20–O139": 3.2, "Zn32–O271": 2.47, "Zn33–O85": 2.58, "Zn39–O89": 2.8, "Zn47–O108": 3.04, "Zn64–O90": 2.57}}, {"eV_higher": 1.41, "net_spin_moment_mu_B": 0, "new_bonds_angstrom": {"In20–O97": 2.31, "Zn36–C274": 1.99, "Zn43–O235": 2.17, "O97–C274": 1.29, "O139–C274": 1.3}, "broken_bonds_angstrom": {"In12–O108": 2.87, "In16–O97": 4.09, "In20–O120": 3.14, "Zn32–O271": 2.88, "Zn36–O97": 2.91, "Zn43–O89": 2.82, "Zn64–O90": 2.56}}, {"eV_higher": 1.62, "net_spin_moment_mu_B": 0, "new_bonds_angstrom": {"In20–O254": 2.32, "In21–Zn44": 2.71, "In21–O271": 2.27, "Zn26–O68": 2.17, "Zn43–O223": 2.1, "Zn43–O235": 2.26, "O120–C274": 1.29, "O139–C274": 1.27, "O226–C274": 1.31}, "broken_bonds_angstrom": {"In16–O271": 3.6, "In19–O120": 2.57, "In20–O139": 3.25, "In20–O226": 3.11, "In21–O67": 3.26, "In21–O108": 3.27, "In21–O120": 2.97, "In21–O139": 3.04, "Zn26–O226": 2.79, "Zn33–O72": 2.86, "Zn43–O89": 3.5, "Zn43–O117": 3.08, "Zn44–O120": 3.51, "Al173–O201": 2.48, "Al190–O238": 2.62}}, {"eV_higher": 1.71, "net_spin_moment_mu_B": 0, "new_bonds_angstrom": {"In20–O254": 2.28, "In21–Zn44": 2.81, "Zn26–O68": 2.16, "Zn43–O223": 2.09, "Zn43–O235": 2.28, "O120–C274": 1.28, "O139–C274": 1.28, "O226–C274": 1.31}, "broken_bonds_angstrom": {"In12–O108": 2.92, "In19–O120": 2.58, "In20–O139": 3.27, "In20–O226": 3.11, "In21–O67": 2.82, "In21–O120": 3.11, "In21–O139": 2.66, "Zn26–O226": 2.7, "Zn43–O89": 3.53, "Zn43–O117": 3.09, "Zn44–O120": 3.46, "Al173–O201": 2.43, "Al190–O238": 2.62}}]}}], "charges_tried_and_not_held": {"r²SCAN": {"0": "an electron lay in the stack's own empty states, wholly or in part"}}, "agreement_of_the_functionals": {"formation_energies_of_one_sign": "3 of 3"}, "run_times": ["r²SCAN relaxation in our DFT code, 8 runs (273 to 274 atoms): 41 to 1,117 s each on 16 vCPUs (AMD EPYC, AMD EPYC 9755, Intel Xeon).", "search of the defect's forms with the learned potential PET-MAD, 2 runs (274 atoms): 303 to 420 s each on 16 vCPUs (Intel Xeon).", "r²SCAN single point with a search for lower states in our DFT code (273 atoms): 156 s on 16 vCPUs (AMD EPYC).", "r²SCAN rough single points on the proposed forms in our DFT code, 6 runs (274 atoms): 111 to 352 s each on 16 vCPUs (AMD EPYC, AMD EPYC 9755, Intel Xeon).", "r²SCAN relaxation in our DFT code, 33 runs (273 to 274 atoms): 12 to 27 s each on one H100.", "relaxations with a learned potential, and not DFT, 6 runs (274 atoms): 9 to 23 s each on one shared H100.", "r²SCAN single point with a search for lower states in our DFT code, 7 runs (274 atoms): 13 to 17 s each on one H100.", "HSE06 relaxation in our DFT code (273 atoms): 400 s on 16 vCPUs (AMD EPYC).", "HSE06 single point with a search for lower states in our DFT code (273 atoms): 607 s on 32 vCPUs (AMD EPYC).", "HSE06 relaxation in our DFT code, 8 runs (274 to 547 atoms): 18 to 111 s each on one H100.", "HSE06 single point with a search for lower states in our DFT code, 4 runs (274 atoms): 39 to 165 s each on one H100.", "HISS single point with a search for lower states in our DFT code, 3 runs (274 atoms): 53 to 60 s each on one H100.", "HISS single point with a search for lower states in our DFT code (273 atoms): 625 s on 32 vCPUs (AMD EPYC).", "TASK single point with a search for lower states in our DFT code, 3 runs (274 atoms): 15 s each on one H100.", "TASK single point with a search for lower states in our DFT code (273 atoms): 135 s on 16 vCPUs (AMD EPYC).", "HSE06 relaxation in our DFT code (546 atoms): 30 s on one H200."]}